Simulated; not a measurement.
{"formula": "BaTm2CuO5", "space_group": "Pnma", "property": "relaxed structure and ground state", "method": {"name": "PBE", "program": "our DFT code", "in_general": "The crystal is relaxed with density functional theory in our DFT code, a plane-wave PAW code, using PBE, a GGA functional, with spin. DFT starts from a learned potential's guess (PET-MAD or PET-OMat) where that lies near the starting structure, and from the starting structure too where the guess goes far. A few collinear magnetic orders are tried wherever a moment survives, and the relaxation keeps the starting symmetry unless such an order lowers it. All this is at 0 K, for perfectly ordered crystals, without zero-point energy, spin–orbit coupling, a Hubbard U or long-range dispersion forces.", "caveats": ["Tm's empty 4f level may really lie below the conduction band, and narrow the gap.", "Holding 4f in the core can leave false steps in formation energy against La and Lu, which keep it in the valence. We haven't measured them in PBE. A frozen 4f shell overstates the lanthanides' contraction. In our r²SCAN tests against measured cells, insulators' volumes were typically 2% too large with Pr or Nd and 1 to 2% too small with Dy to Tm, against 0.5% too large with Y, La or Lu.", "Our PAW files hold the 4f electrons of Tm in the core, as those of a trivalent ion, so its 4f moments and levels are left out unless a method treats that shell by name."]}, "notes": ["Tm is calculated as trivalent, with its 4f electrons held in the core, so their moment and levels are left out. Its PAW file is pslibrary's, regenerated by Quantum ESPRESSO 7.5's atomic code with an added f projector that was set by agreement with VASP.", "Holding 4f in the core can leave false steps in formation energy against La and Lu, which keep it in the valence. We haven't measured them in PBE. A frozen 4f shell overstates the lanthanides' contraction. In our r²SCAN tests against measured cells, insulators' volumes were typically 2% too large with Pr or Nd and 1 to 2% too small with Dy to Tm, against 0.5% too large with Y, La or Lu. Tm's empty 4f level may really lie below the conduction band, and narrow the gap."], "structure": {"cell": {"a": 12.101, "b": 5.638, "c": 7.141}, "sites": [["Ba", "4c", 0.0956, 0.25, 0.069], ["Tm", "4c", 0.2132, 0.25, 0.6138], ["Tm", "4c", 0.4261, 0.25, 0.8973], ["Cu", "4c", 0.3391, 0.25, 0.2818], ["O", "4c", 0.3998, 0.25, 0.5868], ["O", "8d", 0.0682, 0.5037, 0.6594], ["O", "8d", 0.2279, 0.0022, 0.3577]], "relaxed_in": "PBE", "starting_structure": "a calculated one from the Materials Project", "before_relaxation": {"space_group": "Pnma", "cell": {"a": 12.129, "b": 5.649, "c": 7.139}, "sites": [["Ba", "4c", 0.0961, 0.25, 0.0691], ["Tm", "4c", 0.213, 0.25, 0.6134], ["Tm", "4c", 0.4261, 0.25, 0.8972], ["Cu", "4c", 0.3392, 0.25, 0.2818], ["O", "4c", 0.3989, 0.25, 0.5869], ["O", "8d", 0.0682, 0.5034, 0.6592], ["O", "8d", 0.2277, 0.0021, 0.3574]]}}, "values": {"volume_Å3_per_atom": 13.53, "density_g_per_cm3": 8.43, "formation_energy_eV_per_atom": -2.729, "band_gap_eV": 0.84, "least_direct_gap_eV": 0.84, "magnetic_order_without_4f_moments": "antiferromagnetic", "net_spin_moment_without_4f_moments_μB_per_formula_unit": 0.0, "largest_atomic_spin_moment_without_4f_moments_μB": 0.54}, "notes_on_the_results": {"notes": ["Relaxed BaTm₂CuO₅: space group Pnma, 36 atoms in the primitive cell, 13.53 Å³ per atom, 8.43 g/cm³", "Neighbours: Ba has 11 O at 2.62 to 3.27 Å and 2 Cu at 3.28 and 3.32 Å. Tm1 has 7 O at 2.27 to 2.36 Å. Tm2 has 7 O at 2.24 to 2.36 Å and 1 Cu at 2.94 Å. Cu has 5 O (2 at 1.99, 2 at 2.01 and 1 at 2.30 Å) and 2 Tm at 2.82 and 2.94 Å [CuO₅ square pyramid]. O1 has 2 Tm at 2.24 and 2.27 Å, 1 Cu at 2.30 Å and 3 Ba (1 at 2.62 and 2 at 2.82 Å). O2 and O3 have 1 Cu at 1.99 to 2.01 Å, 3 Tm at 2.27 to 2.36 Å and 2 Ba at 2.96 to 3.27 Å. The shortest Tm–Tm distance is 3.28 Å, Ba–Tm 3.55 Å and Ba–Ba 3.78 Å.", "Formation energy: −2.729 eV per atom, from bcc Ba (space group Im-3m), hcp Tm (space group P6_3/mmc), fcc Cu (space group Fm-3m) and O₂ molecules.", "Magnetism: antiferromagnetic, with no net moment. Spins are opposed in half of the Cu–Cu pairs at 5.03 Å and in all at 5.64 Å. The spins form alternating (011) layers, 4.4 Å apart. The moments within atomic spheres, whose radii are about 0.4 of each atom's shortest bond and so grow with it, are Cu ±0.54, O2 ±0.08, O3 ±0.09 μB. Tm's 4f moment is left out, since its 4f electrons are held in the core.", "This is the lowest state found from 14 collinear starts. On the structure relaxed from parallel spins, rougher runs with fewer k-points give the states these energies in meV per Cu, by the share of Cu–Cu pairs that are opposed: this order (half at 5.03 Å, half at 5.73 Å, none at 6.07 Å and all at 7.14 Å), −20; half at 5.03 Å, half at 5.73 Å, none at 6.07 Å and none at 7.14 Å, −20; half at 5.03 Å, half at 5.73 Å, half at 6.07 Å and all at 7.14 Å, −15.2; half at 5.03 Å, half at 5.73 Å, half at 6.07 Å and none at 7.14 Å, −15.2; all at 5.03 Å, none at 5.73 Å, all at 6.07 Å and none at 7.14 Å, −12.0; parallel, 0. With the full k-points, and relaxed only where that promised a gain, this state lies 21 meV per Cu below parallel spins. Relaxing this order promised next to no gain, so its structure is the one to which the parallel start relaxed. The list leaves out further states, from −14.9 up.", "Band gap (PBE): 0.84 eV, direct. That is in the zone of the magnetic cell, which is twice as large as the crystal's primitive cell and folds its bands."]}, "run_times": {"this_calculation": ["The learned potential PET-OMat, first guess at the structure, which DFT may not use (36 atoms): 10 s on 4 vCPUs (AMD EPYC).", "Our DFT code, PBE single point, 11 runs (36 atoms): from 15 s (24 k-points, light settings) to 79 s (24 k-points, spin-polarised) on 4 vCPUs (AMD EPYC), summing to 8.6 min.", "Our DFT code, PBE single point, 12 runs (spin-polarised): from 17 s (72 atoms, 12 k-points, light settings) to 1.9 min (72 atoms, 48 k-points) on 16 vCPUs, summing to 8.2 min.", "Our DFT code, PBE relaxation (36 atoms, 48 k-points, spin-polarised, 10 steps): 8.3 min on 16 vCPUs (Intel Xeon).", "Our DFT code, PBE single point with band energies, 3 runs (72 atoms, 48 k-points, spin-polarised): from 2.9 min (bands at 10 k-points) to 4.6 min (bands at 47 k-points) on 16 vCPUs (AMD EPYC), summing to 12 min.", "Together these used 8.2 vCPU-hours."]}}